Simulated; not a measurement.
{"series": "Core levels after adsorption of benzotriazole on metals with adsorbed O", "what_changes": "the metal, with its usual cover of O", "about": "These values are gathered from the members' own records, and the series may have further members that aren't given here. A pair of members is compared in the methods that have both. The methods disagree on it if two put it in opposite orders, each by more than any stated margin, and it's otherwise too close to tell if one is within that margin. Signs are counted likewise. A percentage is null where the mean size is within the margin. Agreement between methods doesn't show that they're right.", "quantities": [{"quantity": "N 1s binding energy from the Fermi level, in eV", "methods_and_checks": ["Plane-wave PAW DFT in VASP 6.6.1, as the difference of total energies with and without a core hole, corrected on a surface for the hole's periodic images. Each functional takes the same structure, which r²SCAN+rVV10 in our DFT code relaxed, mostly from a learned potential's proposal. Each element's binding energies are tied to one measured line, so the functionals' agreement on their size shows little, and it's their changes between members that test them. The runs have a frozen core, and on our test molecules r²SCAN's 2p shifts of Al, Si, P and S were on average 6 to 7% larger than all-electron PySCF's, by up to 0.6 eV, and some metals' were off by as large a share or more. A small shift whose initial- and final-state parts nearly cancel can be off by a larger one. A member with unlike atoms of an element gives the sort that its note names. Unless the quantity names an element, that atom can be of another element from one member to the next, as the one that binds comes first. Outside metals each face has its own zero, its vacuum level, so a change of binding energy between faces includes that of their potentials, and spectra wouldn't show it as it stands. Members can differ in their site and coverage, and their own records have the known errors."], "members": [{"member": "Mo(110), with half a layer of O in threefold hollows (2×1)", "note": "1s of N in benzotriazole, bonded to N and C, and to 2 Mo of the surface; its sort is unchecked against measurements", "r²SCAN": 399.63, "RPBE": 399.64, "PBEsol": 399.86}, {"member": "Ru(0001), with a quarter layer of O in hcp hollows (2×2)", "note": "1s of N in benzotriazole, bonded to 2 N, and to 2 Ru of the surface; its sort is unchecked against measurements", "r²SCAN": 400.41, "RPBE": 400.42, "PBEsol": 400.65}, {"member": "Ir(111), with a quarter layer of O in fcc hollows (2×2)", "note": "1s of N in benzotriazole, bonded to 2 N, and to Ir of the surface; its sort is unchecked against measurements", "r²SCAN": 400.74, "RPBE": 400.68, "PBEsol": 400.85}]}, {"quantity": "shift from free benzotriazole's N bonded to N and C, in eV", "methods_and_checks": ["Plane-wave PAW DFT in VASP 6.6.1, as the difference of total energies with and without a core hole, corrected on a surface for the hole's periodic images. Each functional takes the same structure, which r²SCAN+rVV10 in our DFT code relaxed, mostly from a learned potential's proposal. Each element's binding energies are tied to one measured line, so the functionals' agreement on their size shows little, and it's their changes between members that test them. The runs have a frozen core, and on our test molecules r²SCAN's 2p shifts of Al, Si, P and S were on average 6 to 7% larger than all-electron PySCF's, by up to 0.6 eV, and some metals' were off by as large a share or more. A small shift whose initial- and final-state parts nearly cancel can be off by a larger one. A member with unlike atoms of an element gives the sort that its note names. Unless the quantity names an element, that atom can be of another element from one member to the next, as the one that binds comes first. Outside metals each face has its own zero, its vacuum level, so a change of binding energy between faces includes that of their potentials, and spectra wouldn't show it as it stands. Members can differ in their site and coverage, and their own records have the known errors."], "members": [{"member": "Mo(110), with half a layer of O in threefold hollows (2×1)", "note": "1s of N in benzotriazole, bonded to N and C, and to 2 Mo of the surface; counted from free benzotriazole's N bonded to N and C; its sort is unchecked against measurements", "r²SCAN": -0.46, "RPBE": -0.5, "PBEsol": -0.24}, {"member": "Ru(0001), with a quarter layer of O in hcp hollows (2×2)", "note": "1s of N in benzotriazole, bonded to N and C, and to Ru of the surface; counted from free benzotriazole's N bonded to N and C; its sort is unchecked against measurements", "r²SCAN": -0.93, "RPBE": -0.97, "PBEsol": -0.7}, {"member": "Ir(111), with a quarter layer of O in fcc hollows (2×2)", "note": "1s of N in benzotriazole, bonded to N and C; counted from free benzotriazole's N bonded to N and C; its sort is unchecked against measurements", "r²SCAN": -0.73, "RPBE": -0.87, "PBEsol": -0.69}], "agreement": {"margin": 0.1, "all methods": {"on_each_member's_sign": {"agree": 3, "disagree": 0}, "on_each_pair's_order": {"agree": 2, "disagree": 0, "too_close_to_tell": 1}}, "RPBE against r²SCAN": {"on_each_member's_sign": {"agree": 3, "disagree": 0}, "on_each_pair's_order": {"agree": 2, "disagree": 0, "too_close_to_tell": 1}, "mean_difference": -0.0733, "mean_absolute_difference_as_percent_of_the_mean_size": 10.4, "mean_absolute_difference_in_changes_between_members_as_percent_of_their_mean_size": 21.3}, "PBEsol against r²SCAN": {"on_each_member's_sign": {"agree": 3, "disagree": 0}, "on_each_pair's_order": {"agree": 2, "disagree": 0, "too_close_to_tell": 1}, "mean_difference": 0.163, "mean_absolute_difference_as_percent_of_the_mean_size": 23.1, "mean_absolute_difference_in_changes_between_members_as_percent_of_their_mean_size": 40.4}}}, {"quantity": "C 1s binding energy from the Fermi level, in eV", "methods_and_checks": ["Plane-wave PAW DFT in VASP 6.6.1, as the difference of total energies with and without a core hole, corrected on a surface for the hole's periodic images. Each functional takes the same structure, which r²SCAN+rVV10 in our DFT code relaxed, mostly from a learned potential's proposal. Each element's binding energies are tied to one measured line, so the functionals' agreement on their size shows little, and it's their changes between members that test them. The runs have a frozen core, and on our test molecules r²SCAN's 2p shifts of Al, Si, P and S were on average 6 to 7% larger than all-electron PySCF's, by up to 0.6 eV, and some metals' were off by as large a share or more. A small shift whose initial- and final-state parts nearly cancel can be off by a larger one. A member with unlike atoms of an element gives the sort that its note names. Unless the quantity names an element, that atom can be of another element from one member to the next, as the one that binds comes first. Outside metals each face has its own zero, its vacuum level, so a change of binding energy between faces includes that of their potentials, and spectra wouldn't show it as it stands. Members can differ in their site and coverage, and their own records have the known errors."], "members": [{"member": "Mo(110), with half a layer of O in threefold hollows (2×1)", "note": "1s of C in benzotriazole, bonded to N and 2 C; its sort is unchecked against measurements", "r²SCAN": 285.64, "RPBE": 285.59, "PBEsol": 285.72}, {"member": "Ru(0001), with a quarter layer of O in hcp hollows (2×2)", "note": "1s of C in benzotriazole, bonded to N and 2 C; the mean of 1 at 285.37 and 1 at 285.74 in r²SCAN; its sort is unchecked against measurements", "r²SCAN": 285.55, "RPBE": 285.49, "PBEsol": 285.61}, {"member": "Ir(111), with a quarter layer of O in fcc hollows (2×2)", "note": "1s of C in benzotriazole, bonded to N and 2 C; the mean of 1 at 285.30 and 1 at 285.79 in r²SCAN; its sort is unchecked against measurements", "r²SCAN": 285.55, "RPBE": 285.52, "PBEsol": 285.61}], "agreement": {"margin": 0.1, "all methods": {"on_each_member's_sign": {"agree": 3, "disagree": 0}, "on_each_pair's_order": {"agree": 0, "disagree": 0, "too_close_to_tell": 3}}, "RPBE against r²SCAN": {"on_each_member's_sign": {"agree": 3, "disagree": 0}, "on_each_pair's_order": {"agree": 0, "disagree": 0, "too_close_to_tell": 3}, "mean_difference": -0.0467, "mean_absolute_difference_as_percent_of_the_mean_size": 0.0, "mean_absolute_difference_in_changes_between_members_as_percent_of_their_mean_size": null}, "PBEsol against r²SCAN": {"on_each_member's_sign": {"agree": 3, "disagree": 0}, "on_each_pair's_order": {"agree": 0, "disagree": 0, "too_close_to_tell": 3}, "mean_difference": 0.0667, "mean_absolute_difference_as_percent_of_the_mean_size": 0.0, "mean_absolute_difference_in_changes_between_members_as_percent_of_their_mean_size": null}}}, {"quantity": "shift from free benzotriazole's C bonded to N and 2 C, in eV", "methods_and_checks": ["Plane-wave PAW DFT in VASP 6.6.1, as the difference of total energies with and without a core hole, corrected on a surface for the hole's periodic images. Each functional takes the same structure, which r²SCAN+rVV10 in our DFT code relaxed, mostly from a learned potential's proposal. Each element's binding energies are tied to one measured line, so the functionals' agreement on their size shows little, and it's their changes between members that test them. The runs have a frozen core, and on our test molecules r²SCAN's 2p shifts of Al, Si, P and S were on average 6 to 7% larger than all-electron PySCF's, by up to 0.6 eV, and some metals' were off by as large a share or more. A small shift whose initial- and final-state parts nearly cancel can be off by a larger one. A member with unlike atoms of an element gives the sort that its note names. Unless the quantity names an element, that atom can be of another element from one member to the next, as the one that binds comes first. Outside metals each face has its own zero, its vacuum level, so a change of binding energy between faces includes that of their potentials, and spectra wouldn't show it as it stands. Members can differ in their site and coverage, and their own records have the known errors."], "members": [{"member": "Mo(110), with half a layer of O in threefold hollows (2×1)", "note": "1s of C in benzotriazole, bonded to N and 2 C; counted from free benzotriazole's C bonded to N and 2 C (the one at 291.17 eV in r²SCAN, 1.38, 1.40 and 1.41 Å from its heavy neighbours); its sort is unchecked against measurements. Of its like atoms that share a line, only the one with the hole gives the shift. They differ in the gas, so a step to another member can include a change of atom.", "r²SCAN": -0.43, "RPBE": -0.55, "PBEsol": -0.41}, {"member": "Ru(0001), with a quarter layer of O in hcp hollows (2×2)", "note": "1s of C in benzotriazole, bonded to N and 2 C; the mean of 1 at -0.59 and 1 at -0.84 in r²SCAN; counted from free benzotriazole's C bonded to N and 2 C (the one at 291.17 eV in r²SCAN, 1.38, 1.40 and 1.41 Å from its heavy neighbours) and free benzotriazole's C bonded to N and 2 C (the one at 291.79 eV in r²SCAN, 1.36, 1.39 and 1.41 Å from its heavy neighbours); its sort is unchecked against measurements", "r²SCAN": -0.72, "RPBE": -0.82, "PBEsol": -0.67}, {"member": "Ir(111), with a quarter layer of O in fcc hollows (2×2)", "note": "1s of C in benzotriazole, bonded to N and 2 C; the mean of 1 at -0.16 and 1 at -0.29 in r²SCAN; counted from free benzotriazole's C bonded to N and 2 C (the one at 291.17 eV in r²SCAN, 1.38, 1.40 and 1.41 Å from its heavy neighbours) and free benzotriazole's C bonded to N and 2 C (the one at 291.79 eV in r²SCAN, 1.36, 1.39 and 1.41 Å from its heavy neighbours); its sort is unchecked against measurements", "r²SCAN": -0.22, "RPBE": -0.35, "PBEsol": -0.23}], "agreement": {"margin": 0.1, "all methods": {"on_each_member's_sign": {"agree": 3, "disagree": 0}, "on_each_pair's_order": {"agree": 3, "disagree": 0}}, "RPBE against r²SCAN": {"on_each_member's_sign": {"agree": 3, "disagree": 0}, "on_each_pair's_order": {"agree": 3, "disagree": 0}, "mean_difference": -0.117, "mean_absolute_difference_as_percent_of_the_mean_size": 25.5, "mean_absolute_difference_in_changes_between_members_as_percent_of_their_mean_size": 6.0}, "PBEsol against r²SCAN": {"on_each_member's_sign": {"agree": 3, "disagree": 0}, "on_each_pair's_order": {"agree": 3, "disagree": 0}, "mean_difference": 0.02, "mean_absolute_difference_as_percent_of_the_mean_size": 5.8, "mean_absolute_difference_in_changes_between_members_as_percent_of_their_mean_size": 12.0}}}, {"quantity": "shift from free benzotriazole's N bonded to 2 N, in eV", "methods_and_checks": ["Plane-wave PAW DFT in VASP 6.6.1, as the difference of total energies with and without a core hole, corrected on a surface for the hole's periodic images. Each functional takes the same structure, which r²SCAN+rVV10 in our DFT code relaxed, mostly from a learned potential's proposal. Each element's binding energies are tied to one measured line, so the functionals' agreement on their size shows little, and it's their changes between members that test them. The runs have a frozen core, and on our test molecules r²SCAN's 2p shifts of Al, Si, P and S were on average 6 to 7% larger than all-electron PySCF's, by up to 0.6 eV, and some metals' were off by as large a share or more. A small shift whose initial- and final-state parts nearly cancel can be off by a larger one. A member with unlike atoms of an element gives the sort that its note names. Unless the quantity names an element, that atom can be of another element from one member to the next, as the one that binds comes first. Outside metals each face has its own zero, its vacuum level, so a change of binding energy between faces includes that of their potentials, and spectra wouldn't show it as it stands. Members can differ in their site and coverage, and their own records have the known errors."], "members": [{"member": "Mo(110), with half a layer of O in threefold hollows (2×1)", "note": "1s of N in benzotriazole, bonded to 2 N, and to 2 Mo of the surface; counted from free benzotriazole's N bonded to 2 N; its sort is unchecked against measurements", "r²SCAN": -1.04, "RPBE": -1.09, "PBEsol": -0.82}, {"member": "Ru(0001), with a quarter layer of O in hcp hollows (2×2)", "note": "1s of N in benzotriazole, bonded to 2 N, and to 2 Ru of the surface; counted from free benzotriazole's N bonded to 2 N; its sort is unchecked against measurements", "r²SCAN": -0.54, "RPBE": -0.56, "PBEsol": -0.27}, {"member": "Ir(111), with a quarter layer of O in fcc hollows (2×2)", "note": "1s of N in benzotriazole, bonded to 2 N, and to Ir of the surface; counted from free benzotriazole's N bonded to 2 N; its sort is unchecked against measurements", "r²SCAN": 0.29, "RPBE": 0.15, "PBEsol": 0.36}], "agreement": {"margin": 0.1, "all methods": {"on_each_member's_sign": {"agree": 3, "disagree": 0}, "on_each_pair's_order": {"agree": 3, "disagree": 0}}, "RPBE against r²SCAN": {"on_each_member's_sign": {"agree": 3, "disagree": 0}, "on_each_pair's_order": {"agree": 3, "disagree": 0}, "mean_difference": -0.07, "mean_absolute_difference_as_percent_of_the_mean_size": 11.2, "mean_absolute_difference_in_changes_between_members_as_percent_of_their_mean_size": 9.0}, "PBEsol against r²SCAN": {"on_each_member's_sign": {"agree": 3, "disagree": 0}, "on_each_pair's_order": {"agree": 3, "disagree": 0}, "mean_difference": 0.187, "mean_absolute_difference_as_percent_of_the_mean_size": 29.9, "mean_absolute_difference_in_changes_between_members_as_percent_of_their_mean_size": 15.0}}}, {"quantity": "shift from free benzotriazole's N bonded to H, C and N, in eV", "methods_and_checks": ["Plane-wave PAW DFT in VASP 6.6.1, as the difference of total energies with and without a core hole, corrected on a surface for the hole's periodic images. Each functional takes the same structure, which r²SCAN+rVV10 in our DFT code relaxed, mostly from a learned potential's proposal. Each element's binding energies are tied to one measured line, so the functionals' agreement on their size shows little, and it's their changes between members that test them. The runs have a frozen core, and on our test molecules r²SCAN's 2p shifts of Al, Si, P and S were on average 6 to 7% larger than all-electron PySCF's, by up to 0.6 eV, and some metals' were off by as large a share or more. A small shift whose initial- and final-state parts nearly cancel can be off by a larger one. A member with unlike atoms of an element gives the sort that its note names. Unless the quantity names an element, that atom can be of another element from one member to the next, as the one that binds comes first. Outside metals each face has its own zero, its vacuum level, so a change of binding energy between faces includes that of their potentials, and spectra wouldn't show it as it stands. Members can differ in their site and coverage, and their own records have the known errors."], "members": [{"member": "Mo(110), with half a layer of O in threefold hollows (2×1)", "note": "1s of N in benzotriazole, bonded to H, N and C; counted from free benzotriazole's N bonded to H, C and N; its sort is unchecked against measurements", "r²SCAN": -1.34, "RPBE": -1.41, "PBEsol": -1.24}, {"member": "Ru(0001), with a quarter layer of O in hcp hollows (2×2)", "note": "1s of N in benzotriazole, bonded to H, C and N; counted from free benzotriazole's N bonded to H, C and N; its sort is unchecked against measurements", "r²SCAN": -1.2, "RPBE": -1.28, "PBEsol": -1.11}, {"member": "Ir(111), with a quarter layer of O in fcc hollows (2×2)", "note": "1s of N in benzotriazole, bonded to H, N and C; counted from free benzotriazole's N bonded to H, C and N; its sort is unchecked against measurements", "r²SCAN": -0.79, "RPBE": -0.92, "PBEsol": -0.77}], "agreement": {"margin": 0.1, "all methods": {"on_each_member's_sign": {"agree": 3, "disagree": 0}, "on_each_pair's_order": {"agree": 3, "disagree": 0}}, "RPBE against r²SCAN": {"on_each_member's_sign": {"agree": 3, "disagree": 0}, "on_each_pair's_order": {"agree": 3, "disagree": 0}, "mean_difference": -0.0933, "mean_absolute_difference_as_percent_of_the_mean_size": 8.4, "mean_absolute_difference_in_changes_between_members_as_percent_of_their_mean_size": 10.9}, "PBEsol against r²SCAN": {"on_each_member's_sign": {"agree": 3, "disagree": 0}, "on_each_pair's_order": {"agree": 3, "disagree": 0}, "mean_difference": 0.07, "mean_absolute_difference_as_percent_of_the_mean_size": 6.3, "mean_absolute_difference_in_changes_between_members_as_percent_of_their_mean_size": 14.5}}}, {"quantity": "shift from free benzotriazole's C bonded to H and 2 C, in eV", "methods_and_checks": ["Plane-wave PAW DFT in VASP 6.6.1, as the difference of total energies with and without a core hole, corrected on a surface for the hole's periodic images. Each functional takes the same structure, which r²SCAN+rVV10 in our DFT code relaxed, mostly from a learned potential's proposal. Each element's binding energies are tied to one measured line, so the functionals' agreement on their size shows little, and it's their changes between members that test them. The runs have a frozen core, and on our test molecules r²SCAN's 2p shifts of Al, Si, P and S were on average 6 to 7% larger than all-electron PySCF's, by up to 0.6 eV, and some metals' were off by as large a share or more. A small shift whose initial- and final-state parts nearly cancel can be off by a larger one. A member with unlike atoms of an element gives the sort that its note names. Unless the quantity names an element, that atom can be of another element from one member to the next, as the one that binds comes first. Outside metals each face has its own zero, its vacuum level, so a change of binding energy between faces includes that of their potentials, and spectra wouldn't show it as it stands. Members can differ in their site and coverage, and their own records have the known errors."], "members": [{"member": "Mo(110), with half a layer of O in threefold hollows (2×1)", "note": "1s of C in benzotriazole, bonded to H and 2 C; counted from free benzotriazole's C bonded to H and 2 C (the mean of 4 such atoms, at 290.61 eV in r²SCAN, which lie from 290.48 to 290.77); its sort is unchecked against measurements", "r²SCAN": -1.27, "RPBE": -1.38, "PBEsol": -1.23}, {"member": "Ru(0001), with a quarter layer of O in hcp hollows (2×2)", "note": "1s of C in benzotriazole, bonded to H and 2 C; counted from free benzotriazole's C bonded to H and 2 C (the mean of 4 such atoms, at 290.61 eV in r²SCAN, which lie from 290.48 to 290.77); its sort is unchecked against measurements", "r²SCAN": -1.45, "RPBE": -1.54, "PBEsol": -1.37}, {"member": "Ir(111), with a quarter layer of O in fcc hollows (2×2)", "note": "1s of C in benzotriazole, bonded to H and 2 C; counted from free benzotriazole's C bonded to H and 2 C (the mean of 4 such atoms, at 290.61 eV in r²SCAN, which lie from 290.48 to 290.77); its own record has a doubt; its sort is unchecked against measurements", "r²SCAN": -0.51, "RPBE": -0.66, "PBEsol": -0.52}], "agreement": {"margin": 0.1, "all methods": {"on_each_member's_sign": {"agree": 3, "disagree": 0}, "on_each_pair's_order": {"agree": 3, "disagree": 0}}, "RPBE against r²SCAN": {"on_each_member's_sign": {"agree": 3, "disagree": 0}, "on_each_pair's_order": {"agree": 3, "disagree": 0}, "mean_difference": -0.117, "mean_absolute_difference_as_percent_of_the_mean_size": 10.8, "mean_absolute_difference_in_changes_between_members_as_percent_of_their_mean_size": 6.4}, "PBEsol against r²SCAN": {"on_each_member's_sign": {"agree": 3, "disagree": 0}, "on_each_pair's_order": {"agree": 3, "disagree": 0}, "mean_difference": 0.0367, "mean_absolute_difference_as_percent_of_the_mean_size": 4.0, "mean_absolute_difference_in_changes_between_members_as_percent_of_their_mean_size": 9.6}}}, {"quantity": "shift from the substrate's own line, of a surface atom that the species has changed, in eV", "methods_and_checks": ["Plane-wave PAW DFT in VASP 6.6.1, as the difference of total energies with and without a core hole, corrected on a surface for the hole's periodic images. Each functional takes the same structure, which r²SCAN+rVV10 in our DFT code relaxed, mostly from a learned potential's proposal. Each element's binding energies are tied to one measured line, so the functionals' agreement on their size shows little, and it's their changes between members that test them. The runs have a frozen core, and on our test molecules r²SCAN's 2p shifts of Al, Si, P and S were on average 6 to 7% larger than all-electron PySCF's, by up to 0.6 eV, and some metals' were off by as large a share or more. A small shift whose initial- and final-state parts nearly cancel can be off by a larger one. A member with unlike atoms of an element gives the sort that its note names. Unless the quantity names an element, that atom can be of another element from one member to the next, as the one that binds comes first. Outside metals each face has its own zero, its vacuum level, so a change of binding energy between faces includes that of their potentials, and spectra wouldn't show it as it stands. Members can differ in their site and coverage, and their own records have the known errors."], "members": [{"member": "Mo(110), with half a layer of O in threefold hollows (2×1)", "note": "3d5/2 of surface Mo bonded to O and 10 Mo, and to N of the species; its sort is unchecked against measurements", "r²SCAN": 0.14, "RPBE": 0.12, "PBEsol": 0.12}, {"member": "Ru(0001), with a quarter layer of O in hcp hollows (2×2)", "note": "3d5/2 of surface Ru bonded to 9 Ru, and to N of the species; its sort is unchecked against measurements", "r²SCAN": -0.27, "RPBE": -0.25, "PBEsol": -0.23}, {"member": "Ir(111), with a quarter layer of O in fcc hollows (2×2)", "note": "4f7/2 of surface Ir bonded to 9 Ir, and to N of the species; its sort is unchecked against measurements", "r²SCAN": -0.18, "RPBE": -0.18, "PBEsol": -0.17}], "agreement": {"margin": 0.1, "all methods": {"on_each_member's_sign": {"agree": 3, "disagree": 0}, "on_each_pair's_order": {"agree": 2, "disagree": 0, "too_close_to_tell": 1}}, "RPBE against r²SCAN": {"on_each_member's_sign": {"agree": 3, "disagree": 0}, "on_each_pair's_order": {"agree": 2, "disagree": 0, "too_close_to_tell": 1}, "mean_difference": 0.0, "mean_absolute_difference_as_percent_of_the_mean_size": 6.8, "mean_absolute_difference_in_changes_between_members_as_percent_of_their_mean_size": 9.8}, "PBEsol against r²SCAN": {"on_each_member's_sign": {"agree": 3, "disagree": 0}, "on_each_pair's_order": {"agree": 2, "disagree": 0, "too_close_to_tell": 1}, "mean_difference": 0.01, "mean_absolute_difference_as_percent_of_the_mean_size": 11.9, "mean_absolute_difference_in_changes_between_members_as_percent_of_their_mean_size": 14.6}}}]}